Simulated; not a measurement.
{"formula": "ZrIrSb", "space_group": "F-43m", "property": "lattice thermal conductivity", "of": {"temperature_K": 600}, "method": {"name": "the phonons' Boltzmann equation with three-phonon, four-phonon and isotope scattering, and wave-like tunnelling between branches, on forces from r²SCAN", "program": "The DFT code, phono3py 4.13 and FourPhonon 1.3, with our own scripts for the force constants", "known_error": "In our test of r²SCAN near 300 K on 44 crystals that are bonded in three dimensions, it lay typically 13% above single crystals' measured values and 50% above polycrystals', and one in ten was off by a factor of 2."}, "notes": ["The crystal is taken as perfectly ordered, and any mixing of its elements on one kind of site, as in a solid solution, would usually lower the conductivity, and greatly if their masses differ widely.", "The conductivity is a mean over directions, for the perfect lattice as it is at 0 K, whether or not that survives to this temperature.", "The force constants were fitted to the forces in 78 randomly displaced supercells, with Born charges found by perturbation theory with r²SCAN.", "The strongest bonds set the cubic forces' share, which says little of a loosely held atom.", "The carriers' medians are weighted by the heat that each mode carries, and that of the free path needn't be the product of the other two. These medians follow whichever modes still carry the heat, so more scattering can raise them.", "Branches are counted from the lowest at each wavevector.", "The phonons' mesh has 4,913 wavevectors, and a listed mode's share of the heat is that of all its equivalent wavevectors together. The modes nearest Γ also stand for the longer waves that the mesh misses, so their shares, and those of the lowest frequencies, depend on the mesh.", "Tunnelling between branches is in the conductivity, and is left out of the shares of the heat and of the medians.", "The grains' walls are taken to scatter every phonon.", "Wavevectors q are in the reciprocal axes of the conventional cell.", "The values leave out spin–orbit coupling.", "The remaining notes are on the crystal's structure and ground state.", "The gap in r²SCAN is typically 20 to 30% too narrow, by our tests.", "With spin–orbit coupling a gap in r²SCAN is usually too narrow, so it needn't be nearer the real one than the gap without."], "values": {"conductivity_W_per_m_K": 9.2, "isotopically_pure_conductivity_W_per_m_K": 9.4, "conductivity_in_100_nm_grains_W_per_m_K": 6.5, "frequency_below_which_heat_is_carried_in_100_nm_grains_cm-1": {"50%": 90, "90%": 158}, "percent_of_heat_by_the_lowest_three_branches_in_100_nm_grains": 79, "lattice_thermal_diffusivity_mm2_per_s": 4.8, "isochoric_heat_capacity_MJ_per_m3_K": 1.93, "heat_carriers": {"median_free_path_nm": 24, "median_speed_km_per_s": 2.4, "median_lifetime_ps": 9.8, "percent_of_heat_capacity_that_carries_half_the_heat": 4.1}, "frequency_below_which_heat_is_carried_cm-1": {"50%": 77, "90%": 152}, "percent_of_heat_by_frequency_cm-1": {"0 to 20": 7, "20 to 40": 14, "40 to 60": 16, "60 to 80": 15, "80 to 100": 17, "100 to 120": 10, "120 to 140": 7, "140 to 160": 7, "160 to 180": 4, "over 180": 3}, "percent_of_heat_by_branch": {"1": 27, "2": 27, "3": 31, "4": 6, "5": 3, "6": 3, "7 to 9": 3}, "modes_that_carry_the_most_heat": [{"branch": 3, "at": "q = (1/17, 1/17, 1/17)", "equivalent_wavevectors": 8, "frequency_cm-1": 27, "speed_km_per_s": 5.0, "lifetime_ps": 71, "percent_of_heat": 3.7}, {"branch": 3, "at": "q = (3/17, 1/17, 1/17)", "equivalent_wavevectors": 24, "frequency_cm-1": 50, "speed_km_per_s": 4.7, "lifetime_ps": 32, "percent_of_heat": 3.1}, {"branch": 2, "at": "q = (1/17, 1/17, 1/17)", "equivalent_wavevectors": 8, "frequency_cm-1": 14, "speed_km_per_s": 2.6, "lifetime_ps": 160, "percent_of_heat": 2.4}, {"branch": 1, "at": "q = (1/17, 1/17, 1/17)", "equivalent_wavevectors": 8, "frequency_cm-1": 14, "speed_km_per_s": 2.6, "lifetime_ps": 160, "percent_of_heat": 2.4}, {"branch": 3, "at": "q = (2/17, 0, 0)", "equivalent_wavevectors": 6, "frequency_cm-1": 30, "speed_km_per_s": 4.8, "lifetime_ps": 62, "percent_of_heat": 2.2}, {"branch": 3, "at": "q = (2/17, 2/17, 0)", "equivalent_wavevectors": 12, "frequency_cm-1": 43, "speed_km_per_s": 4.8, "lifetime_ps": 34, "percent_of_heat": 1.9}, {"branch": 3, "at": "q = (5/17, 3/17, 1/17)", "equivalent_wavevectors": 48, "frequency_cm-1": 85, "speed_km_per_s": 4.0, "lifetime_ps": 9.7, "percent_of_heat": 1.2}, {"branch": 1, "at": "q = (3/17, 1/17, 1/17)", "equivalent_wavevectors": 24, "frequency_cm-1": 27, "speed_km_per_s": 2.6, "lifetime_ps": 38, "percent_of_heat": 1.2}], "heat_capacity_weighted_anharmonic_linewidth_percent_of_frequency": 0.69, "cubic_forces_at_classical_thermal_displacements_percent_of_harmonic": 17, "four_phonon_percent_of_heat_carrying_phonons_scattering": 10, "tunnelling_percent_of_conductivity": 1}, "structure": {"cell": {"a": 6.33}, "sites": [["Zr", "4a", 0, 0, 0], ["Ir", "4c", 0.25, 0.25, 0.25], ["Sb", "4b", 0.5, 0.5, 0.5]], "relaxed_in": "r²SCAN", "starting_structure": "a calculated one, made by putting other elements into a structure from the Materials Project or the Crystallography Open Database and relaxing it with the learned potential PET-OMat"}, "ground_state": {"method": "r²SCAN", "program": "dft", "energy_above_hull_meV_per_atom": 0, "magnetic_order": "none"}, "notes_on_the_results": {"notes": ["The conductivity would be 15% higher without four-phonon scattering, and 1% lower in the relaxation-time approximation.", "Our own correction for the longest sound waves, which phono3py's mesh samples poorly, gives 6% of the conductivity.", "By the fitted force constants, the lowest optical mode at Γ is 169 cm⁻¹, with 58% of its kinetic energy on Sb and 41% on Ir; and the lowest mode of the waves that double the cell, at L, is 91 cm⁻¹, moving the atoms mostly across the wavevector, with 72% of its kinetic energy on Ir and 18% on Sb. A mode can be low because its atoms are heavy, so these shares needn't show which atom is held most loosely.", "A separate calculation of its harmonic spectrum, by frozen waves, found no imaginary mode at its own wavevectors."]}, "run_times": {"this_property": ["Drawing of randomly displaced supercells: 1 s on 4 vCPUs (Intel Xeon).", "r²SCAN single point, 72 runs: from 15 s (18 atoms, 18 k-points) to 37 s (30 atoms, 12 k-points) on 4 vCPUs (AMD EPYC), summing to 29 min.", "r²SCAN single point, 10 runs: from 10 s (24 atoms, 24 k-points) to 20 s (30 atoms, 3×3×3 k-mesh) on 16 vCPUs (AMD EPYC), summing to 2.5 min.", "r²SCAN DFPT permittivity and Born charges with their ground state (3 atoms, 6×6×6 k-mesh, further k-points of its own for the field's response): 14 s on 4 vCPUs (AMD EPYC).", "phono3py and FourPhonon, phonon Boltzmann transport with three-phonon scattering and randomly sampled four-phonon processes, after a fit of force constants to given forces (3 atoms, 4,913 three-phonon q-points): 76 s on 16 vCPUs (AMD EPYC).", "Together these used 3.0 vCPU-hours."]}}